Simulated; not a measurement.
{"formula": "AgInP2Se6", "space_group": "P-31c", "property": "point defect", "of": {"defect": "F on Se's site"}, "method": {"name": "r²SCAN+rVV10 supercell at one k-point, searched from several starting structures in PBEsol, corrected for its size, and set against HSE06's band edges", "program": "VASP 6.6.1, with our DFT code for the band edges and the permittivity, and pydefect 0.10.1 for the correction"}, "notes": ["Charges from +3 to −1 were calculated, in a supercell of 60 atoms whose images lie 11.2 Å apart. There, at one mean-value k-point, away from Γ, VASP relaxed 15 defect structures with PBEsol, and then, with r²SCAN+rVV10, the best at each charge that the defect held. A relaxation stops, often at its first step in the second functional, once it is predicted to gain under 4 meV more in the first or 8 meV in the second, and that gain is counted. One that runs out of steps may have up to 50 meV left. The size correction (after Kumagai and Oba) uses a static permittivity of 6.7 to 16.1 by axis.", "F₂ is taken as no richer than at 1000 K and 1 bar, and all else is at 0 K.", "Only the nearest neighbours are listed, so longer bonds may be left out.", "The remaining notes are on the crystal's structure and ground state.", "r²SCAN+rVV10 puts Cu's and Ag's filled d levels too high, so such a compound's gap is typically 0.6 to 1.1 eV too narrow, and can close."], "caution": "Some of these results are doubtful; see the notes after them.", "structure": {"cell": {"a": 6.492, "c": 13.416}, "sites": [["Ag", "2c", "1/3", "2/3", 0.25], ["In", "2a", 0, 0, 0.25], ["P", "4f", "1/3", "2/3", 0.6656], ["Se", "12i", 0.0159, 0.3373, 0.6183]], "relaxed_in": "r²SCAN+rVV10", "starting_structure": "a measured one from the Crystallography Open Database"}, "values": {"host_band_gap_eV": 1.45, "stable_charges": [1, -1], "transition_levels": [{"charges": "+1/-1", "above_valence_band_eV": 0.8, "below_conduction_band_eV": 0.65}], "formation_energy_with_fermi_level_at_valence_band_top_eV": {"+1": 0.31, "-1": 1.91}, "formation_energy_with_fermi_level_in_mid_gap_eV": 1.03, "growth_for_these_energies": {"favours_the_defect": "most", "chemical_potentials_from_elements_at_0_K_eV": {"F": -3.39, "Se": -0.28}, "in_equilibrium_with": ["solid Ag₃P₁₁ from the Materials Project", "solid PF₅ from the Materials Project", "solid AgIn₃Se₅ (structure by analogy)", "solid AgInSe₂ from the Materials Project"]}}, "ground_state": {"method": "r²SCAN+rVV10", "program": "our DFT code", "energy_above_hull_meV_per_atom": 0, "magnetic_order": "none"}, "notes_on_the_results": {"notes": ["Aligned by the mean electrostatic potential, HSE06's valence-band top lies 0.35 eV below r²SCAN+rVV10's, and its conduction-band bottom 0.18 eV above r²SCAN+rVV10's, whose gap is 0.91 eV with the supercell's settings. Unless it is said below, a deep level stays put while those edges move, so its depth changes by that edge's shift.", "The level (+1/−1) takes more than one electron at once (negative U), and there the charge 0 lies 0.43 eV higher with its electron self-trapped (and its self-interaction taken out).", "At a charge of +1, it has 1 P at 1.61 Å, where Se had 1 P at 2.19 Å, and lies 0.7 Å off the site. At a charge of −1, it has 1 In at 2.05 Å and 1 Ag at 2.49 Å, where Se had 1 P at 2.19 Å (of which 1 P is now 2.71 Å away), and lies 1.0 Å off the site.", "The following capture's numbers are only for information, and aren't settled, since one of its two states is never stable. At a charge of 0 the defect can capture a hole from the valence-band top, which frees 1.22 eV. The atoms then move, by 7.1 amu^½ Å in mass-weighted distance, and give 0.52 eV to phonons, so the emission peaks at 0.71 eV. Of that relaxation, 0.11 eV is the correction for the cell's size, mostly for the ions' polarisation beyond it. The motion and its forces are only those within the cell. By the forces that set off that motion, the phonons' mean energy is 20 meV, and so the Huang–Rhys factor is 27. That makes the band 0.24 eV wide at half its height in the cold, and 0.39 eV at 300 K. The two states' parabolas cross 0.24 eV up, which is the classical barrier to capture without light. Any error in HSE06's gap passes into these energies. This capture is at the level (+1/0), 1.22 eV above the valence-band top and 0.22 eV below the conduction-band bottom. That isn't among the levels above, since the state at a charge of 0 misses being stable by 0.43 eV where it comes nearest. In that state the electron traps itself. 36% of its orbital is on one In, with 37% in all on four Se nearby. The In's 5 bonds to Se, of 2.65 to 2.78 Å, lengthen by between 0.12 and 0.15 Å. The In moves 0.37 Å relative to those neighbours.", "With the Fermi level at the valence-band top, the formation energy is 1.53 eV at a charge of 0. By these runs that charge is never stable."], "on_the_method": {"known_error": "Twenty donors' levels were 0.15 eV from measured ones on average, but the seven deeper than 0.1 eV were 0.4 off and the worst 1.4; formation energies were 0.5 eV off for Schottky and Frenkel pairs, nearly all in halides, and a like calculation of neutral oxygen vacancies was 0.8 eV off."}}, "run_times": {"this_property": ["Our DFT code, r²SCAN single point, 2 runs (20 atoms): 15 s (32 k-points) and 25 s (108 k-points) on 4 vCPUs (AMD EPYC).", "Our DFT code, r²SCAN single point with band energies, 5 runs (20 atoms, 75 k-points): from 8 s (bands at 15 k-points) to 16 s (bands at 55 k-points) on 16 vCPUs (AMD EPYC), summing to 51 s.", "Our DFT code, HSE06 single point with band energies (20 atoms, 48 k-points, bands at 2 k-points): 2.8 min on 32 vCPUs (AMD EPYC).", "Our DFT code, HSE06 single point (20 atoms, 48 k-points): 3.5 min on 16 vCPUs (AMD EPYC).", "Our DFT code, r²SCAN single point with band energies (20 atoms, 48 k-points, bands at 4 k-points): 24 s on 4 vCPUs (AMD EPYC).", "Our DFT code, r²SCAN DFPT Γ-point phonons, permittivity and Born charges with their ground state (20 atoms, 75 k-points, further k-points of its own for the field's response): 3.4 min on 16 vCPUs (AMD EPYC).", "pydefect, finite-size charge corrections, 23 runs: 2 to 4 s each on 4 vCPUs (AMD EPYC), summing to 54 s.", "Its runs, timed or not, include those on the perfect crystal, and any on an element, but not those behind its hull of competing phases."]}}